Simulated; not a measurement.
{"formula": "Cu2HgGeSeS3", "space_group": "Cm", "property": "point defect", "of": {"defect": "N on S's site", "site": ["S", "2a", 0.8938, 0, 0.7505]}, "method": {"name": "HSE06 supercell at one k-point, with the atoms held where r²SCAN left them after a search in PBEsol, and corrected for its size", "program": "VASP 6.6.1, with our DFT code for the band gap and the permittivities, our DFT code for the step to the valence-band top, and pydefect 0.10.1 for the correction", "known_error": "Only two deep acceptors' levels were checked, which were 0.06 and 0.13 eV deeper than measured. Any check of this hybrid's levels against measurement, here or in the notes, used r²SCAN's step from the supercell's highest filled level to the valence-band top. None was repeated with the hybrid's own step, which is used here. That step is calculated in our DFT code, and is taken to be the same in VASP."}, "notes": ["Only the nearest neighbours are listed, so longer bonds may be left out.", "The remaining notes are on the crystal's structure and ground state.", "r²SCAN puts Cu's and Ag's filled d levels too high, so such a compound's gap is typically 0.6 to 1.1 eV too narrow, and can close."], "caution": "Some of these results are doubtful; see the notes after them.", "structure": {"cell": {"a": 7.894, "b": 7.877, "c": 6.596, "beta": 126.21}, "sites": [["Cu", "4b", 0, 0.2351, 0], ["Hg", "2a", 0.4911, 0, 0.4839], ["Ge", "2a", 0.9815, 0, 0.4806], ["Se", "2a", 0.3548, 0, 0.7649], ["S", "2a", 0.8938, 0, 0.7505], ["S", "4b", 0.3546, 0.2751, 0.2156]], "relaxed_in": "r²SCAN", "starting_structure": "a calculated one from the Open Quantum Materials Database"}, "values": {"host_band_gap_eV": 0.94, "stable_charges": [0, -1], "transition_levels": [{"charges": "0/-1", "above_valence_band_eV": null, "below_conduction_band_eV": null}]}, "ground_state": {"method": "r²SCAN", "program": "our DFT code", "energy_above_hull_meV_per_atom": 24, "magnetic_order": "none"}, "notes_on_the_results": {"notes": ["Charges from +1 to −1 were calculated, in a supercell of 48 atoms whose images lie 10.3 Å apart. There, at one mean-value k-point, away from Γ, VASP relaxed twelve defect structures with PBEsol, and then, with r²SCAN, the best at each charge that the defect held. A relaxation stops, often at its first step in the second functional, once it is predicted to gain under 4 meV more in the first or 8 meV in the second, and that gain is counted. One that runs out of steps may have up to 50 meV left. The size correction (after Kumagai and Oba) uses a static permittivity of 12.9 to 16.3 by axis, from our DFT code's perturbation theory with r²SCAN. That functional gives this crystal a direct gap of only 0.24 eV, so the permittivity is a rough one, from a coarse k-mesh that avoids the points of high symmetry. Of two sites it is on the one that is lowest at a charge of −1, by 0.08 eV in PBEsol. Its other charges were started only there, and on another site its levels may differ.", "VASP then ran HSE06 on two of the defect's structures and on the perfect cell, with the atoms held. Those are the states that were stable in r²SCAN or might become so, and the hybrid hasn't tested any other charge. The valence-band top is the perfect cell's highest level, moved by HSE06's own step from its k-point to the true top, and the gap of 0.9 eV is HSE06's by our DFT code. These values leave out spin–orbit coupling, which hardly changes the ground state's gap. The step from the perfect cell's highest filled level to the valence-band top is 0.24 eV, by two HSE06 runs in our DFT code on r²SCAN's structures: the perfect supercell at its one k-point, and the crystal's own cell on a k-mesh. Having only one k-point shifts that level, usually downwards through the exact exchange, and counting the step from it cancels that error.", "A carrier that is widely spread in r²SCAN isn't shown to be localised in the hybrid. In so small a cell its exchange with itself and the size correction then make its level too deep, so that isn't settled. In our tests such acceptors came out 0.15 to 0.35 eV deeper than measured.", "As the Fermi level rises through the gap, the defect's charge goes from 0 to −1. (0/−1) isn't settled, and came out 0.23 eV above the valence-band top and 0.71 eV below the conduction-band bottom. No positive state was found to be stable in the gap.", "Counting from the valence-band top, the study from r²SCAN's energies, in the same gap, has (0/−1) shallow, about 0.043 eV from the valence-band top by a hydrogen-like model.", "At a charge of −1, it has 1 Ge at 1.84 Å, 2 Cu at 1.98 Å and 1 Hg at 2.20 Å, where S had 1 Ge at 2.26 Å, 2 Cu at 2.28 Å and 1 Hg at 2.57 Å. At a charge of 0, with one unpaired electron and 67% of the atoms' spin on two Cu and one N, it has 1 Ge at 1.85 Å, 2 Cu at 1.97 Å and 1 Hg at 2.22 Å, where S had 1 Ge at 2.26 Å, 2 Cu at 2.28 Å and 1 Hg at 2.57 Å."]}, "run_times": {"this_property": ["Our DFT code, r²SCAN single point (8 atoms, 60 k-points): 10 s on 4 vCPUs (AMD EPYC).", "Our DFT code, HSE06 single point with band energies, 2 runs (8 atoms, 100 k-points): 84 s (bands at 3 k-points) and 1.8 min (bands at 5 k-points) on 16 vCPUs (AMD EPYC).", "Our DFT code, HSE06 single point (8 atoms, 100 k-points): 56 s on 16 vCPUs (AMD EPYC).", "Our DFT code, r²SCAN single point with band energies (8 atoms, 128 k-points, bands at 4 k-points): 15 s on 4 vCPUs (AMD EPYC).", "Our DFT code, r²SCAN DFPT permittivity and Born charges with their ground state (8 atoms, 60 k-points): 2.8 min on 16 vCPUs (AMD EPYC).", "Our DFT code, r²SCAN DFPT Γ-point phonons with their ground state (8 atoms, 60 k-points): 13 min on 16 vCPUs (AMD EPYC).", "pydefect, finite-size charge corrections, 13 runs: 2 to 3 s each on 4 vCPUs, summing to 29 s.", "Our DFT code, HSE06 single point of the perfect supercell for the step to the valence-band top (48 atoms, 1 k-point): 15 s on 16 vCPUs (Intel Xeon).", "Our DFT code, HSE06 single point with band edges for the step to the valence-band top (8 atoms, 125 k-points): 66 s on 16 vCPUs (Intel Xeon).", "Its runs, timed or not, include those on the perfect crystal, and the semilocal search for the defect's structures."]}}